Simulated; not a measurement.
{"material": "amorphous SiO₂/largely crystalline HfO₂ with an oxide layer of 50% B and 50% V", "family": "dipole layers between amorphous silica and largely crystalline hafnia", "design": {"dopant": "B", "codopant": "V", "share": 50}, "added_cations_1e14_per_cm2": {"B": 3.63, "V": 3.63}, "method": "Learned potentials made this structure. NEP89 quenched the two films, and PET-MAD relaxed them, and then, with every mass set to 25 u, melted the middle of the stack at 5000 K, held it at 3200 K for 4.5 ps, cooled it to 1400 K in 9 ps and then to 100 K, and relaxed it. r²SCAN at 500 eV (PAW, Γ point, dipole correction) then relaxed it for up to 12 steps, towards 0.12 eV/Å. Atoms tagged 0 stayed where the potentials put them, and those tagged 2 moved as one body. The undoped stacks' and crystalline oxides' values were calculated beforehand in the DFT code, with the same PAW files. A threshold shift is the vacuum step of a blank, which is the same stack with a layer of HfO₂, less this stack's.", "check_against_measurements": "This method missed its check: for six elements, differences between mean shifts were 0.32 V off, where 0.25 was allowed and predicting no change gives 0.44. That supports a large change's direction, and not its size. The other quantities are unchecked. No measured shift was compared for B. No measured shift was compared for V.", "limits": "There is no silicon channel, gate metal or fixed charge, and the layer was put at the interface by hand. The potentials have no explicit long-range electrostatics. PET-MAD's energies favour large dipoles more than r²SCAN's do, so it probably exaggerates differences between layers. The slab's free faces can set its gap. The melt's height is fixed by an assumed volume for each oxide, which the added thickness mostly repeats.", "note": "This is one small glass. Its step scatters from glass to glass by 0.6 to 1.2 V, depending on the layer, so only the mean of many is a prediction. A state's shares are as the DFT code divides it among the atoms, and another division would give other shares.", "zero_of_the_shifts": "The blank only adds HfO₂ to HfO₂, which should shift nothing, yet its vacuum step lies 0.26 ± 0.05 V from that of the stack with no layer, for an unknown cause. So the zero of these shifts is unsure by about that much, and those from the blank were mostly more negative than the measured ones. This layer's mean shift is negative from the blank and positive from the stack with no layer, so the calculation doesn't show which way it moves a threshold.", "threshold_shift_of_all_cells_V": {"mean": -0.164, "standard_error": 0.074, "cells": 119, "mean_from_the_stack_with_no_layer": 0.111}, "left_out_of_the_mean_because": "the gap was under 0.2 eV", "r2SCAN": {"vacuum_step_hafnia_less_silica_eV": 1.112, "slab_gap_eV": 0.076, "highest_filled_state_shares": {"O": 0.94, "Si": 0.0, "Hf": 0.05, "B": 0.0, "V": 0.0}, "lowest_empty_state_shares": {"O": 0.25, "Si": 0.01, "Hf": 0.0, "B": 0.0, "V": 0.73}, "threshold_shift_V": -2.7, "largest_force_left_eV_per_angstrom": 0.251, "dopants": {"B": {"effective_coordination_number": 2.92, "oxygen_bond_angstrom": 1.368, "share_of_its_oxygens_on_Si": 0.08, "share_of_its_oxygens_on_Hf": 0.75}, "V": {"effective_coordination_number": 3.64, "oxygen_bond_angstrom": 1.703, "share_of_its_oxygens_on_Si": 0.07, "share_of_its_oxygens_on_Hf": 0.64}}, "Si_O_Si_bridges": 47, "oxygens_on_one_Si": 2, "O_O_bonds": 0}, "structure_from_the_learned_potentials": {"cell_angstrom": [10.5, 10.5, 29.0], "elements": "O Si O O Si O O O O O O O Si Si O O Si Si O O Si O O O O O O Si Si O Si Si O Si Si Si O Si O O O Si Si O O O O O Si Si O O Si Si O O O O O O Si O O O O Si O O O O Si O O O O Hf O O Hf O O O O O O O Hf O O O O O O Hf O O O O Hf O O O Hf Hf O O Hf Hf O O O O O O O O Hf O Hf O Hf Hf O Hf O Hf O Hf O Hf Hf O Hf O O Hf O Hf Hf O O Hf O Hf B V V B O O O V O O B O O O B O O O O O O O O V", "tags": "111010100010011100000100100111111011000101011111000100100001010010110010122222112211112221212122112212111122211111121222122221212111212122211211111111111111111111111111", "positions_angstrom": [[2.418, 5.253, 10.034], [1.965, 7.937, 11.733], [9.424, 2.46, 11.371], [10.174, 3.996, 5.044], [5.862, 1.306, 11.612], [6.128, 1.006, 5.522], [5.647, 1.412, 10.007], [4.032, 7.667, 8.145], [0.287, 7.834, 7.36], [8.171, 8.088, 7.71], [4.893, 0.225, 12.29], [9.475, 1.37, 5.435], [5.433, 10.312, 6.416], [3.552, 4.314, 9.336], [9.869, 8.398, 9.664], [9.631, 10.455, 11.152], [9.619, 8.668, 8.11], [2.504, 10.096, 6.678], [2.319, 4.42, 5.423], [2.261, 8.677, 5.876], [0.765, 8.012, 5.816], [6.995, 7.013, 9.829], [1.303, 0.606, 6.305], [10.314, 9.224, 5.205], [8.43, 8.101, 11.804], [5.412, 8.695, 6.099], [7.575, 3.194, 5.346], [2.22, 5.02, 11.65], [4.558, 9.257, 11.719], [5.0, 4.703, 10.093], [7.039, 7.373, 11.394], [8.628, 1.159, 10.905], [10.266, 4.173, 9.613], [4.936, 7.294, 6.841], [4.512, 3.671, 11.308], [10.12, 3.871, 11.17], [6.409, 2.52, 7.648], [6.594, 1.3, 8.71], [6.242, 6.45, 7.288], [3.454, 2.921, 10.241], [8.523, 5.543, 8.268], [9.722, 8.863, 11.194], [10.264, 0.127, 6.089], [8.09, 1.235, 9.366], [1.045, 3.943, 11.903], [3.209, 8.712, 12.426], [6.914, 6.042, 12.372], [5.813, 8.268, 11.923], [9.132, 2.937, 5.753], [0.816, 5.0, 5.676], [6.099, 10.469, 7.899], [2.198, 7.971, 10.124], [6.217, 2.586, 6.023], [9.75, 4.507, 8.142], [1.877, 6.437, 12.307], [9.269, 3.171, 7.357], [0.504, 5.069, 7.274], [4.152, 6.164, 5.965], [0.719, 6.55, 5.112], [4.352, 9.371, 10.121], [3.755, 4.588, 6.195], [3.566, 4.459, 12.353], [2.544, 9.824, 8.27], [3.454, 4.271, 7.759], [9.205, 4.99, 11.923], [7.463, 6.754, 8.281], [5.553, 2.802, 12.155], [7.39, 0.937, 11.919], [3.888, 0.28, 6.275], [4.923, 3.544, 5.697], [3.269, 8.685, 9.147], [9.679, 10.195, 7.552], [6.365, 2.551, 18.063], [2.693, 2.465, 21.936], [10.467, 2.456, 22.13], [4.097, 7.706, 22.426], [2.725, 0.708, 23.887], [7.977, 0.708, 23.887], [10.236, 0.668, 18.613], [3.756, 0.762, 20.25], [10.461, 5.953, 22.135], [7.971, 4.207, 23.902], [9.236, 4.168, 20.326], [9.644, 7.25, 16.691], [6.342, 0.151, 19.576], [10.227, 5.979, 14.241], [9.344, 4.203, 22.426], [2.721, 4.205, 23.896], [0.286, 0.701, 23.946], [1.528, 6.458, 17.946], [2.684, 5.95, 21.939], [9.12, 7.716, 20.282], [7.934, 5.951, 21.94], [5.243, 4.085, 18.56], [7.944, 2.467, 21.94], [10.467, 9.451, 22.127], [5.153, 4.514, 16.401], [9.277, 9.439, 18.338], [1.434, 2.456, 23.518], [7.974, 7.704, 23.891], [1.097, 4.332, 19.696], [5.532, 7.711, 23.956], [7.796, 5.878, 19.846], [10.431, 7.709, 18.71], [1.274, 0.634, 19.9], [1.199, 0.017, 15.904], [4.097, 4.207, 22.426], [6.686, 2.459, 23.523], [5.213, 9.456, 22.134], [7.014, 6.128, 17.916], [9.11, 0.637, 20.202], [0.525, 8.56, 12.078], [1.264, 9.362, 17.93], [5.999, 0.199, 16.486], [8.871, 3.708, 14.423], [0.282, 7.704, 23.951], [2.586, 6.002, 19.762], [5.537, 0.707, 23.948], [9.349, 7.702, 22.423], [5.53, 4.207, 23.955], [7.79, 9.44, 19.844], [4.103, 0.709, 22.422], [2.722, 7.704, 23.893], [6.681, 5.956, 23.526], [5.218, 2.46, 22.133], [5.248, 0.952, 18.195], [5.21, 5.959, 22.14], [5.18, 7.701, 18.558], [2.691, 9.454, 21.938], [1.007, 6.346, 16.072], [2.651, 9.494, 19.791], [6.849, 8.767, 17.629], [1.433, 9.451, 23.518], [3.651, 4.201, 20.251], [7.943, 9.454, 21.939], [2.5, 2.413, 19.826], [0.279, 4.203, 23.952], [9.354, 0.703, 22.421], [6.684, 9.456, 23.52], [1.381, 7.801, 20.078], [6.602, 7.68, 19.982], [1.43, 5.951, 23.522], [9.762, 5.747, 18.862], [7.691, 7.246, 16.4], [6.681, 9.573, 16.422], [8.917, 5.243, 13.636], [1.873, 1.6, 16.203], [10.265, 4.697, 19.615], [5.152, 5.951, 13.983], [10.361, 4.518, 16.555], [7.275, 8.932, 15.375], [4.472, 5.813, 15.658], [3.878, 2.538, 18.411], [4.125, 5.949, 18.43], [6.426, 6.056, 13.663], [7.484, 6.068, 14.604], [3.444, 1.562, 15.968], [3.866, 7.712, 20.252], [1.419, 9.308, 16.537], [1.604, 8.218, 15.8], [9.446, 1.95, 16.969], [5.111, 7.221, 16.362], [1.426, 2.007, 17.839], [4.069, 9.411, 18.318], [2.768, 5.591, 15.485], [0.914, 2.629, 15.078], [6.39, 4.578, 20.043], [9.912, 3.117, 15.836]]}, "structure_after_r2SCAN": {"cell_angstrom": [10.5, 10.5, 29.0], "elements": "O Si O O Si O O O O O O O Si Si O O Si Si O O Si O O O O O O Si Si O Si Si O Si Si Si O Si O O O Si Si O O O O O Si Si O O Si Si O O O O O O Si O O O O Si O O O O Si O O O O Hf O O Hf O O O O O O O Hf O O O O O O Hf O O O O Hf O O O Hf Hf O O Hf Hf O O O O O O O O Hf O Hf O Hf Hf O Hf O Hf O Hf O Hf Hf O Hf O O Hf O Hf Hf O O Hf O Hf B V V B O O O V O O B O O O B O O O O O O O O V", "tags": "111010100010011100000100100111111011000101011111000100100001010010110010122222112211112221212122112212111122211111121222122221212111212122211211111111111111111111111111", "positions_angstrom": [[2.328, 5.205, 10.037], [1.953, 7.94, 11.72], [9.219, 2.583, 11.402], [10.174, 3.996, 5.044], [5.816, 1.328, 11.608], [6.128, 1.006, 5.522], [5.635, 1.43, 9.994], [4.032, 7.667, 8.145], [0.287, 7.834, 7.36], [8.171, 8.088, 7.71], [4.797, 0.283, 12.269], [9.475, 1.37, 5.435], [5.433, 10.312, 6.416], [3.497, 4.312, 9.345], [9.873, 8.469, 9.667], [9.642, 10.549, 11.169], [9.619, 8.668, 8.11], [2.504, 10.096, 6.678], [2.319, 4.42, 5.423], [2.261, 8.677, 5.876], [0.765, 8.012, 5.816], [6.999, 7.024, 9.828], [1.303, 0.606, 6.305], [10.314, 9.224, 5.205], [8.432, 8.191, 11.778], [5.412, 8.695, 6.099], [7.575, 3.194, 5.346], [2.114, 5.005, 11.664], [4.527, 9.299, 11.711], [4.914, 4.745, 10.135], [7.047, 7.462, 11.374], [8.575, 1.204, 10.93], [10.222, 4.165, 9.619], [4.936, 7.294, 6.841], [4.439, 3.68, 11.33], [9.982, 3.966, 11.193], [6.409, 2.52, 7.648], [6.594, 1.3, 8.71], [6.242, 6.45, 7.288], [3.434, 2.908, 10.226], [8.523, 5.543, 8.268], [9.735, 8.955, 11.195], [10.264, 0.127, 6.089], [8.08, 1.227, 9.369], [0.912, 3.969, 11.93], [3.215, 8.68, 12.416], [6.895, 6.178, 12.434], [5.84, 8.382, 11.856], [9.132, 2.937, 5.753], [0.816, 5.0, 5.676], [6.099, 10.469, 7.899], [2.198, 7.949, 10.109], [6.217, 2.586, 6.023], [9.75, 4.507, 8.142], [1.799, 6.446, 12.273], [9.269, 3.171, 7.357], [0.504, 5.069, 7.274], [4.152, 6.164, 5.965], [0.719, 6.55, 5.112], [4.319, 9.401, 10.112], [3.755, 4.588, 6.195], [3.454, 4.421, 12.372], [2.544, 9.824, 8.27], [3.454, 4.271, 7.759], [9.105, 5.166, 11.845], [7.463, 6.754, 8.281], [5.519, 2.831, 12.139], [7.328, 0.9, 11.91], [3.888, 0.28, 6.275], [4.923, 3.544, 5.697], [3.261, 8.681, 9.146], [9.679, 10.195, 7.552], [6.172, 3.307, 17.669], [2.314, 3.086, 21.952], [10.089, 3.078, 22.147], [3.719, 8.327, 22.442], [2.347, 1.329, 23.903], [7.598, 1.329, 23.903], [9.896, 1.222, 18.616], [3.389, 1.322, 20.336], [10.082, 6.574, 22.151], [7.592, 4.828, 23.918], [8.883, 4.809, 20.336], [9.25, 7.761, 16.658], [6.05, 0.722, 19.17], [9.843, 6.419, 14.13], [8.965, 4.824, 22.442], [2.342, 4.826, 23.912], [-0.092, 1.323, 23.962], [1.194, 7.045, 17.907], [2.306, 6.572, 21.955], [8.747, 8.336, 20.283], [7.556, 6.572, 21.957], [5.007, 4.75, 18.489], [7.565, 3.088, 21.956], [10.089, 10.072, 22.143], [4.574, 5.088, 16.306], [8.866, 10.024, 18.342], [1.056, 3.077, 23.534], [7.595, 8.325, 23.908], [0.736, 4.98, 19.679], [5.154, 8.332, 23.972], [7.427, 6.484, 19.859], [10.056, 8.319, 18.704], [0.948, 1.258, 19.83], [1.392, 0.589, 15.832], [3.718, 4.828, 22.442], [6.307, 3.08, 23.539], [4.835, 10.077, 22.15], [6.589, 6.545, 17.87], [8.754, 1.234, 20.189], [0.544, 8.637, 12.051], [0.808, 9.995, 17.836], [5.862, 0.658, 16.107], [8.727, 4.017, 14.331], [-0.096, 8.326, 23.967], [2.247, 6.598, 19.77], [5.158, 1.328, 23.964], [8.97, 8.323, 22.439], [5.151, 4.828, 23.971], [7.425, 10.076, 19.872], [3.724, 1.33, 22.438], [2.343, 8.325, 23.909], [6.302, 6.577, 23.542], [4.84, 3.081, 22.149], [5.156, 1.683, 17.722], [4.832, 6.58, 22.156], [4.769, 8.349, 18.464], [2.313, 10.076, 21.954], [0.612, 6.923, 16.082], [2.334, 10.116, 19.797], [6.422, 9.175, 17.339], [1.055, 10.073, 23.534], [3.289, 4.821, 20.252], [7.565, 10.076, 21.955], [2.313, 2.981, 19.847], [-0.099, 4.824, 23.968], [8.975, 1.324, 22.437], [6.305, 10.077, 23.536], [1.015, 8.434, 20.023], [6.25, 8.306, 19.84], [1.051, 6.572, 23.538], [9.383, 6.367, 18.84], [7.327, 7.606, 16.342], [6.351, 9.926, 16.1], [8.644, 5.524, 13.539], [1.89, 2.202, 16.208], [9.909, 5.328, 19.611], [4.915, 6.404, 13.835], [10.052, 5.008, 16.536], [6.868, 9.15, 15.096], [4.006, 6.359, 15.453], [3.809, 3.082, 18.528], [3.811, 6.548, 18.468], [6.212, 6.313, 13.683], [7.199, 6.24, 14.654], [3.502, 2.259, 16.087], [3.516, 8.35, 20.234], [1.141, 9.906, 16.488], [1.139, 8.796, 15.751], [9.307, 2.397, 16.893], [4.524, 7.733, 16.25], [1.346, 2.6, 17.77], [3.642, 10.01, 18.233], [2.296, 6.194, 15.26], [0.846, 3.195, 15.082], [6.08, 5.118, 20.042], [9.812, 3.574, 15.796]]}, "run_times": ["melt and quench of 2 cells with the learned potential PET-MAD, 64 runs (168 atoms): 3,073 to 8,856 s each on 4 vCPUs (AMD EPYC, Intel Xeon).", "r²SCAN relaxation, 128 runs (168 atoms): 133 to 904 s each on 16 vCPUs (AMD EPYC, Intel Xeon).", "HSE06 single point, 4 runs (168 atoms): 426 to 1,150 s each on 16 vCPUs (AMD EPYC, Intel Xeon)."]}